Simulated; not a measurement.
{"formula": "TlInSe2", "space_group": "I4/mcm", "property": "relaxed structure and ground state", "method": {"name": "PBE", "program": "dft", "in_general": "The crystal is relaxed with density functional theory in a plane-wave PAW code, using PBE, a GGA functional, with spin. DFT starts from a learned potential's guess (PET-MAD or PET-OMat) where that lies near the starting structure, and from the starting structure too where the guess goes far. A few collinear magnetic orders are tried wherever a moment survives, and the relaxation keeps the starting symmetry unless such an order lowers it. All this is at 0 K, for perfectly ordered crystals, without zero-point energy, spin–orbit coupling, a Hubbard U or long-range dispersion forces.", "caveats": ["Spin–orbit coupling, which is left out, may narrow or close this gap. In our tests on 202 insulators with thallium, pooled over methods from PBE and r²SCAN to hybrids and G₀W₀, it took 0.15 eV off the gap in the median, and up to 1.0."]}, "structure": {"cell": {"a": 8.275, "c": 6.968}, "sites": [["Tl", "4a", 0, 0, 0.25], ["In", "4b", 0, 0.5, 0.25], ["Se", "8h", 0.1706, 0.6706, 0]], "relaxed_in": "PBE", "starting_structure": "a measured one from the Crystallography Open Database", "before_relaxation": {"space_group": "I4/mcm", "cell": {"a": 8.064, "c": 6.833}, "sites": [["Tl", "4a", 0, 0, 0.25], ["In", "4b", 0, 0.5, 0.25], ["Se", "8h", 0.174, 0.674, 0]]}}, "values": {"volume_Å3_per_atom": 29.82, "density_g_per_cm3": 6.64, "formation_energy_eV_per_atom": -0.528, "band_gap_eV": 0.74, "least_direct_gap_eV": 0.74, "magnetic_order": "none"}, "measured": ["Measured at an unlisted temperature: a = 8.064 Å and c = 6.833 Å (Banys et al., Materials Letters 9, 269, 1990; COD 1537727). The relaxed volume is 7.4% larger. In the measured cell, the relaxed fractional coordinates put every atom within 0.04 Å of its measured place."], "notes_on_the_results": {"notes": ["Relaxed TlInSe₂: space group I4/mcm, 8 atoms in the primitive cell, 29.82 Å³ per atom, 6.64 g/cm³", "Neighbours: Tl has 2 Tl at 3.48 Å and 8 Se at 3.53 Å [TlSe₈ square antiprism]. In has 4 Se at 2.65 Å [InSe₄ tetrahedron, angles 98 to 116°]. Se has 2 In at 2.65 Å (82° apart) and 4 Tl at 3.53 Å. The shortest In–In distance is 3.48 Å.", "Formation energy: −0.528 eV per atom, from hcp Tl (space group P6_3/mmc), tetragonal In (space group I4/mmm) and trigonal Se (space group P3_121).", "Magnetism: no moments survive from a start with parallel spins.", "Band gap (PBE): 0.74 eV, direct, at the zone-boundary point k = (1, 0, 0). Spin–orbit coupling, which is left out, may narrow or close this gap. In our tests on 202 insulators with thallium, pooled over methods from PBE and r²SCAN to hybrids and G₀W₀, it took 0.15 eV off the gap in the median, and up to 1.0. Here k is in the reciprocal axes of the conventional cell."]}, "run_times": {"this_calculation": ["PBE single point (8 atoms, 45 k-points, spin-polarised): 9 s on 4 vCPUs (Intel Xeon).", "PBE relaxation, 2 runs (8 atoms): 15 s (192 k-points, 4 steps) and 24 s (45 k-points, 8 steps) on 4 vCPUs.", "PBE single point with band energies, 2 runs (8 atoms, 5×5×5 k-mesh): 5 s (bands at 3 k-points) and 19 s (bands at 59 k-points) on 4 vCPUs (Intel Xeon).", "Together these used 4.8 vCPU-minutes."]}}